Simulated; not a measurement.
{"formula": "LiBa3Os2O9", "space_group": "P6_3/mmc", "property": "orbital make-up of the electronic states", "method": {"name": "r²SCAN, with Löwdin's projections of the states", "program": "our DFT code", "known_error": "In our tests on 61 crystals, our DFT code and VASP agreed within 0.05 eV on a centre and 1 point on a share nine times in ten, but another choice of orbitals often changes a share by 10 to 60% of itself, and typically moves a centre by 0.1 eV, or by 0.3 for an early metal's d and 0.7 for a metal's p."}, "notes": ["Our DFT code projects the states on free atoms' orbitals, made orthogonal by Löwdin's method, and our own script averages over energy, so counts and shares are approximate.", "A shell's centre is the mean energy of the middle 80% of its filled states, over all its element's atoms, and its marks are the means around their 10% and 90% points. Its count includes its share of the bonds, so a formally empty shell has one too.", "What a shell has below the lowest energy that is counted, as in the 2s bands of N, O and F, is left out, so its count can be short.", "Energies are from the Fermi level, and states are counted down to −12 eV, or −17 for Ba 5p. A shell may have gaps between its marks, so its centre is a mean and needn't be a level. Weight in a distant band can pull a mark far out, and the centre too.", "Densities of states are of both spins, and are converged to about 5%, except beside narrow peaks and in dips. Those at the Fermi level are averaged over about 0.1 eV, so beside a steep edge they take in its tail.", "The rest of the states lies in shells that aren't named, such as most elements' outer s, or in no orbital, as between the atoms. Most metals' empty p shells aren't projected on, so their neighbours' counts and shares take in part of that weight.", "The empty d shell of Ba is projected on for the shares, and not for the counts.", "The d shell of Ba is wide enough to take in part of the neighbours' states, so its weight at the Fermi level can be too high.", "These states are calculated without spin–orbit coupling, which would split Ba 5p and Os 5d.", "The remaining notes are on the crystal's structure and ground state.", "A real form can lie above another if it is made at high pressure or temperature. DFT can also misrank two forms, as r²SCAN puts rutile above anatase, and hcp Co above bcc.", "Without a U, r²SCAN can turn an insulating oxide or halide with moments into a metal.", "The magnetic orders were compared without spin–orbit coupling, which is strong on Os, and can change which is lowest.", "r²SCAN can give a metal moments that are too large, or that the real one lacks, and can choose the wrong order."], "caution": "The crystal's structure or ground state is in some doubt; see the notes after the results.", "structure": {"cell": {"a": 5.82, "c": 14.042}, "sites": [["Li", "2a", 0, 0, 0], ["Ba", "2b", 0, 0, 0.25], ["Ba", "4f", "1/3", "2/3", 0.0867], ["Os", "4f", "1/3", "2/3", 0.6604], ["O", "6h", 0.5075, 0.015, 0.25], ["O", "12k", 0.1768, 0.3536, 0.588]], "relaxed_in": "r²SCAN", "starting_structure": "a measured one from the Crystallography Open Database"}, "values": {"filled_shells": {"Ba 5p": {"electrons_per_atom": 5.9, "centre_eV": -11.94, "lower_mark_eV": -12.2, "upper_mark_eV": -10.8}, "Os 5d": {"electrons_per_atom": 5.2, "centre_eV": -5.19, "lower_mark_eV": -7.1, "upper_mark_eV": -0.3}, "O 2p": {"electrons_per_atom": 5.0, "centre_eV": -3.67, "lower_mark_eV": -6.5, "upper_mark_eV": -1.7}}, "states_at_the_fermi_level_per_eV_per_atom": 0.3, "mean_states_per_eV_per_atom_in_ranges_from_the_fermi_level": {"−1.5 to 0 eV": 0.22, "−0.3 to 0 eV": 0.48, "0 to 0.3 eV": 0.21, "0 to 1.5 eV": 0.27}, "shares_at_the_fermi_level_percent": {"O 2p": 50, "Os 5d": 44, "Ba 5d": 4, "the rest": 3}, "states_at_the_fermi_level_per_eV_per_atom_of_its_element": {"Ba 5d": 0.055, "Os 5d": 0.97, "O 2p": 0.25}}, "ground_state": {"method": "r²SCAN", "program": "our DFT code", "energy_above_hull_meV_per_atom": 15, "magnetic_order": "ferromagnetic"}, "notes_on_the_results": {"notes": ["Within 1.5 eV of the Fermi level the density of states, per eV and atom and averaged over about 0.1 eV, is highest (0.64) at +1.00 eV. It stays above half of that from +0.83 to +1.38 eV. Unaveraged, it is under 0.002, as in a gap or a very light band, from about −1.52 to −1.07 eV.", "The remaining notes are on the crystal's structure and ground state.", "The crystal lies 15 meV per atom above another structure of this formula, one from Alexandria in space group P-3m1.", "The Os ions lie on a symmetry axis and, by a rough count from the net moment, may have their d level partly filled. Uniform strains that split it led to no clearly lower state, but no run started from a Jahn–Teller distortion that alternates from ion to ion. So r²SCAN could have missed a gap that needs such a distortion, or an order of the orbitals or charges.", "The ground state's Fermi level lies about 0.3 eV below a gap of about 0.5 eV, with 2 holes between them for every 30 atoms."]}, "run_times": {"this_property": ["Our DFT code, r²SCAN single point with density of states, 2 runs (30 atoms, 147 k-points, 845-point k-mesh for the density of states, spin-polarised): 78 to 85 s each on 16 vCPUs (AMD EPYC).", "Of these, the runs added for the analysis of the shells (methods run: r²SCAN) used 23 vCPU-minutes.", "Of these, the runs added for the analysis of the Fermi level (methods run: r²SCAN) used 21 vCPU-minutes.", "A calculation may also rest on runs that weren't added for it."]}}